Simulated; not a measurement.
{"material": "amorphous Ti₀.₆Ca₀.₄O₁.₆ on monolayer MoS₂", "family": "amorphous insulators on monolayer channels", "design": {"channel": "MoS2", "host": "Ti", "guest": "Ca", "share": 0.4, "nitrogen": 0}, "what": "one periodic stack of amorphous Ti₀.₆Ca₀.₄O₁.₆ and monolayer MoS₂, with two interfaces", "formula": "Ca18Mo12Ti27H8O76S24", "method": "A stack is periodic, with one perfect trigonal prismatic sheet of 12 formula units between the two faces of a film of the insulator. The film was melted and quenched alone by the learned potential PET-MAD, with every mass set to 25 u, and four hydrogens on each face, which extra anions balance (two H₂O in an oxide). Restraints kept it within 21 Å, the anions apart, and each hydrogen on an anion near its face. That potential, with D3's dispersion, laid the sheet on the film and set the stack's height. Then r²SCAN+rVV10 relaxed its atoms for up to about eight steps at Γ, and r²SCAN at one other k-point lined up the sheet and the film's middle by the potentials at their atoms. The insulator's edges are medians over 6 cells of the glass alone, which PET-MAD quenched and r²SCAN relaxed. They are from PBE0 with 1/ε∞ of exact exchange, in one snapshot of PET-MAD's zero-point and 300 K vibrations. The sheet is cut from the 2H crystal, as r²SCAN+rVV10 relaxes that. Its edges are the free sheet's in HSE06, each moved as spin–orbit coupling moves r²SCAN's. The code is our DFT code, but for the crystal, the spin–orbit shifts and the glass's ε∞, which are VASP's.", "check_against_measurements": {"summary": "This method failed its check, against 20 barriers for holes by photoemission on MoS₂ and WS₂ of one or more layers. A change of insulator was 1.31 eV off (root mean square), where 0.5 was allowed and predicting no change gives 1.28. The values were 1.0 eV off, and the worst, one each of TiO₂ and ZnO, 2.5 eV. Three changes of channel on silica were 0.95 eV off, against 0.57. Six conduction edges by internal photoemission were from 0.4 eV too low to 1.4 eV too high. These figures are from before hydrogen was tethered to the anions in the melt. The channel's gap, which the barrier for electrons subtracts, is unchecked, as are the density, the permittivity and the bonds.", "properties": {}}, "caveats": ["The barriers rest on the dipoles of the film's faces, which the potential and the assumed amount of hydrogen set, and the standard errors leave that out. The potential feels no long-range field, and nothing keeps a film unpolarised. So a stack's barriers are for the film's middle, between faces whose own can differ by 2 eV. An insulator that is grown on a sheet may meet it quite differently, and its screening of the sheet's gap isn't included.", "A stack has a gap if r²SCAN gives it over 0.3 eV at its one k-point. The others are averaged in, and the mean is unsound if they are the majority.", "By our own rule, a cell is partly crystallised if its cations' strongest Bragg peak is over half a perfect crystal's. Glassy ones have 0.15 to 0.4 of it, and some lie between.", "The hybrid's gaps of these glasses can miss those of real films by about 2 eV either way. Silica's is 9.9 eV against a measured 8.9 (Afanas'ev and Stesmans, 2000).", "The quick quench leaves defects in some films, such as molecules of water, or silicon with under four anions."], "against_photoemission": "This very pair wasn't compared. In the check's TiO₂ on monolayer MoS₂, the barrier for holes is within 0.1 eV of one group's measured value. In the check's TiO₂ on multilayer MoS₂, the barrier for holes is 2.49 eV above one group's measured value. Those two groups' measurements conflict by about 2.5 eV, once the calculated change with thickness is allowed for. This design may miss by another amount.", "this_stack": {"electron_barrier_ev": 2.556, "hole_barrier_ev": 0.845, "r2scan_gap_at_one_k_point_ev": 1.982}, "mean_of_all_stacks": {"electron_barrier_ev": 2.148, "hole_barrier_ev": 1.252, "percent_with_a_gap": 100.0}, "partly_crystallised": false, "strongest_bragg_peak_of_the_cations": 0.183, "closest_pair_across_without_hydrogen": {"atoms": "S–O", "angstrom": 3.0}, "hydrogens_on_no_anion": 0, "oxygens_with_two_or_more_hydrogens": 1, "quench_ps": 13.8, "structure_from_learned_potential": {"lattice_angstrom": [[11.0, 0.0, 0.0], [-5.5, 9.526, 0.0], [0.0, 0.0, 26.502]], "sites_fractional": [["Mo", 0.157, 0.6391, 0.0657], ["S", 0.8246, 0.3062, 0.007], ["S", 0.8229, 0.3062, 0.1243], ["Mo", 0.3235, 0.9727, 0.065], ["S", 0.9904, 0.639, 0.0067], ["S", 0.9896, 0.6388, 0.124], ["Mo", 0.1568, 0.1402, 0.0656], ["S", 0.8233, 0.8059, 0.0066], ["S", 0.8237, 0.8065, 0.124], ["Mo", 0.3243, 0.4728, 0.0659], ["S", 0.9907, 0.1402, 0.0071], ["S", 0.9897, 0.1389, 0.1245], ["Mo", 0.4896, 0.805, 0.0649], ["S", 0.1569, 0.4707, 0.0079], ["S", 0.1572, 0.4731, 0.1246], ["Mo", 0.4901, 0.3062, 0.0655], ["S", 0.157, 0.9738, 0.0068], ["S", 0.1575, 0.9738, 0.1234], ["Mo", 0.6569, 0.6399, 0.0654], ["S", 0.3234, 0.3064, 0.0071], ["S", 0.3233, 0.3063, 0.1245], ["Mo", 0.8239, 0.9725, 0.0651], ["S", 0.4899, 0.6385, 0.0068], ["S", 0.4909, 0.6405, 0.1241], ["Mo", 0.6573, 0.1391, 0.0652], ["S", 0.3233, 0.8061, 0.0067], ["S", 0.324, 0.8068, 0.1239], ["Mo", 0.8239, 0.4725, 0.0653], ["S", 0.4904, 0.1398, 0.0066], ["S", 0.4902, 0.1382, 0.1237], ["Mo", 0.99, 0.8059, 0.0652], ["S", 0.6572, 0.4731, 0.0069], ["S", 0.6584, 0.4744, 0.1239], ["Mo", 0.9897, 0.3052, 0.0662], ["S", 0.6571, 0.9725, 0.0063], ["S", 0.6558, 0.9709, 0.1229], ["Ca", 0.1581, 0.8791, 0.6274], ["O", 0.6082, 0.1478, 0.449], ["O", 0.7169, 0.5709, 0.7413], ["Ti", 0.9189, 0.9299, 0.7591], ["Ti", 0.0915, 0.2766, 0.7868], ["O", 0.3923, 0.9677, 0.5951], ["Ti", 0.2899, 0.699, 0.7147], ["Ca", 0.74, 0.1848, 0.3777], ["O", 0.2143, 0.4394, 0.3209], ["O", 0.9992, 0.5881, 0.4851], ["Ti", 0.9171, 0.6306, 0.7369], ["O", 0.9439, 0.7114, 0.6708], ["Ti", 0.7436, 0.2243, 0.7728], ["O", 0.3894, 0.8223, 0.4527], ["O", 0.2152, 0.6787, 0.6449], ["O", 0.1698, 0.4536, 0.5712], ["Ti", 0.4083, 0.3261, 0.3916], ["O", 0.8411, 0.0092, 0.515], ["O", 0.4528, 0.5089, 0.392], ["O", 0.3926, 0.2133, 0.4491], ["O", 0.9055, 0.2108, 0.3185], ["O", 0.8129, 0.0655, 0.426], ["O", 0.6658, 0.1061, 0.8201], ["O", 0.9209, 0.9833, 0.6939], ["Ti", 0.1083, 0.912, 0.285], ["O", 0.187, 0.0384, 0.6864], ["O", 0.8339, 0.2645, 0.5057], ["O", 0.2971, 0.9744, 0.5007], ["O", 0.1015, 0.5315, 0.3939], ["O", 0.8418, 0.7906, 0.3879], ["O", 0.5302, 0.2342, 0.6486], ["O", 0.4209, 0.3302, 0.7335], ["O", 0.0312, 0.9814, 0.4433], ["O", 0.7191, 0.0892, 0.7219], ["O", 0.1946, 0.1215, 0.2568], ["Ca", 0.9524, 0.2607, 0.5705], ["Ti", 0.3698, 0.1704, 0.2695], ["O", 0.0978, 0.0394, 0.5919], ["O", 0.6371, 0.8334, 0.3275], ["Ti", 0.3834, 0.8939, 0.5258], ["O", 0.9725, 0.193, 0.6466], ["O", 0.7332, 0.8449, 0.7683], ["O", 0.3707, 0.6773, 0.368], ["O", 0.0165, 0.6858, 0.5766], ["Ti", 0.1596, 0.6432, 0.4509], ["O", 0.6062, 0.3793, 0.4017], ["O", 0.2738, 0.3041, 0.6394], ["Ti", 0.1085, 0.1201, 0.6503], ["Ca", 0.097, 0.1861, 0.3245], ["O", 0.7475, 0.5468, 0.583], ["Ti", 0.8648, 0.6168, 0.5208], ["Ti", 0.8198, 0.2495, 0.2703], ["O", 0.7236, 0.1419, 0.6156], ["O", 0.5473, 0.2371, 0.5424], ["O", 0.418, 0.2876, 0.3242], ["O", 0.5481, 0.4956, 0.6624], ["O", 0.1804, 0.3571, 0.7263], ["Ca", 0.5651, 0.9004, 0.7798], ["Ti", 0.8737, 0.5582, 0.6278], ["O", 0.6063, 0.2627, 0.752], ["Ca", 0.5216, 0.9496, 0.2854], ["O", 0.0846, 0.8034, 0.2292], ["Ti", 0.5081, 0.8189, 0.4028], ["Ca", 0.365, 0.0001, 0.4146], ["Ca", 0.4944, 0.3986, 0.5836], ["O", 0.4028, 0.6176, 0.7008], ["O", 0.3328, 0.6843, 0.7894], ["Ti", 0.3118, 0.4931, 0.5243], ["Ti", 0.5575, 0.139, 0.5988], ["O", 0.2176, 0.2914, 0.3986], ["Ti", 0.048, 0.8645, 0.3907], ["O", 0.0346, 0.7597, 0.3273], ["O", 0.3528, 0.7157, 0.2611], ["O", 0.5809, 0.9759, 0.53], ["Ti", 0.579, 0.286, 0.4715], ["O", 0.3322, 0.9947, 0.2803], ["Ti", 0.7845, 0.0515, 0.6628], ["Ca", 0.0879, 0.543, 0.8175], ["O", 0.1756, 0.0156, 0.3566], ["Ca", 0.1164, 0.593, 0.3055], ["Ca", 0.6652, 0.6054, 0.433], ["O", 0.1485, 0.7975, 0.4205], ["O", 0.6589, 0.2084, 0.3022], ["O", 0.3858, 0.881, 0.7219], ["O", 0.8086, 0.4453, 0.6871], ["O", 0.9589, 0.451, 0.6104], ["O", 0.4852, 0.5974, 0.5486], ["O", 0.5206, 0.3077, 0.2298], ["O", 0.9454, 0.3106, 0.7729], ["Ca", 0.3909, 0.0994, 0.72], ["Ca", 0.6854, 0.4289, 0.2962], ["O", 0.6873, 0.8791, 0.6368], ["Ti", 0.7798, 0.8005, 0.3217], ["O", 0.2544, 0.5297, 0.4619], ["O", 0.1817, 0.6003, 0.899], ["Ti", 0.3565, 0.4187, 0.6927], ["Ca", 0.4552, 0.6028, 0.3026], ["Ca", 0.0023, 0.3908, 0.6898], ["O", 0.0895, 0.6106, 0.7347], ["O", 0.7225, 0.0823, 0.2286], ["O", 0.64, 0.7996, 0.4456], ["Ca", 0.6544, 0.7146, 0.6941], ["O", 0.8979, 0.4385, 0.2684], ["O", 0.9743, 0.7933, 0.7689], ["Ti", 0.8458, 0.9286, 0.4538], ["O", 0.5287, 0.9738, 0.3709], ["O", 0.946, 0.9345, 0.2916], ["O", 0.8621, 0.4889, 0.7978], ["O", 0.025, 0.0876, 0.7965], ["O", 0.8343, 0.7513, 0.4974], ["Ca", 0.1905, 0.1018, 0.5075], ["Ti", 0.6142, 0.4042, 0.7084], ["O", 0.6818, 0.6279, 0.2964], ["O", 0.1747, 0.3971, 0.8345], ["Ti", 0.7322, 0.0955, 0.4872], ["Ti", 0.2472, 0.4746, 0.3882], ["O", 0.7081, 0.4729, 0.4891], ["Ca", 0.6595, 0.8163, 0.5542], ["Ti", 0.1372, 0.5996, 0.5861], ["O", 0.2572, 0.7038, 0.5333], ["O", 0.306, 0.3311, 0.5244], ["H", 0.3342, 0.7108, 0.2254], ["H", 0.7687, 0.0445, 0.2086], ["H", 0.127, 0.8474, 0.1976], ["H", 0.5378, 0.3125, 0.1941], ["H", 0.3401, 0.6016, 0.7961], ["H", 0.7856, 0.4954, 0.8126], ["H", 0.2077, 0.5279, 0.8984], ["H", 0.1681, 0.6153, 0.9339]]}, "structure_after_r2scan": {"lattice_angstrom": [[11.0, 0.0, 0.0], [-5.5, 9.526, 0.0], [0.0, 0.0, 26.502]], "sites_fractional": [["Mo", 0.1774, 0.6085, 0.07], ["S", 0.8447, 0.2747, 0.011], ["S", 0.8442, 0.2759, 0.1289], ["Mo", 0.3447, 0.9426, 0.0699], ["S", 0.0112, 0.609, 0.0109], ["S", 0.0109, 0.6082, 0.129], ["Mo", 0.1777, 0.1093, 0.0701], ["S", 0.8447, 0.7754, 0.0112], ["S", 0.845, 0.7755, 0.1293], ["Mo", 0.345, 0.4421, 0.0703], ["S", 0.0109, 0.1088, 0.0112], ["S", 0.0107, 0.1083, 0.1294], ["Mo", 0.5112, 0.7749, 0.0698], ["S", 0.1777, 0.4408, 0.0116], ["S", 0.1778, 0.4422, 0.1292], ["Mo", 0.5111, 0.2753, 0.0701], ["S", 0.1778, 0.9426, 0.0111], ["S", 0.1782, 0.943, 0.1285], ["Mo", 0.6782, 0.6093, 0.0701], ["S", 0.3446, 0.2756, 0.0111], ["S", 0.3441, 0.2752, 0.129], ["Mo", 0.8446, 0.9417, 0.0701], ["S", 0.5112, 0.6083, 0.0111], ["S", 0.5115, 0.609, 0.1293], ["Mo", 0.678, 0.1084, 0.0701], ["S", 0.3445, 0.7756, 0.0111], ["S", 0.3443, 0.7754, 0.1286], ["Mo", 0.8452, 0.4421, 0.0697], ["S", 0.5116, 0.109, 0.0111], ["S", 0.5115, 0.1082, 0.1291], ["Mo", 0.0112, 0.7752, 0.0701], ["S", 0.6777, 0.4422, 0.0111], ["S", 0.6796, 0.4431, 0.1284], ["Mo", 0.0106, 0.2748, 0.0704], ["S", 0.678, 0.9418, 0.011], ["S", 0.6772, 0.9406, 0.1286], ["Ca", 0.1469, 0.8868, 0.6253], ["O", 0.6075, 0.1638, 0.4473], ["O", 0.7078, 0.5789, 0.7384], ["Ti", 0.9044, 0.9347, 0.7586], ["Ti", 0.0808, 0.2787, 0.7862], ["O", 0.3839, 0.9832, 0.5933], ["Ti", 0.2796, 0.7087, 0.7144], ["Ca", 0.7437, 0.196, 0.3777], ["O", 0.2141, 0.4585, 0.317], ["O", 0.9937, 0.6089, 0.4797], ["Ti", 0.9053, 0.6368, 0.7336], ["O", 0.9381, 0.7174, 0.6685], ["Ti", 0.7386, 0.2437, 0.7728], ["O", 0.3777, 0.8318, 0.4515], ["O", 0.2089, 0.6916, 0.6442], ["O", 0.1662, 0.4652, 0.5693], ["Ti", 0.4028, 0.3423, 0.3896], ["O", 0.8355, 0.0231, 0.5158], ["O", 0.4484, 0.5254, 0.3907], ["O", 0.388, 0.227, 0.4461], ["O", 0.9108, 0.2229, 0.3187], ["O", 0.8121, 0.0812, 0.4271], ["O", 0.6609, 0.1248, 0.82], ["O", 0.9119, 0.9916, 0.6937], ["Ti", 0.0872, 0.9165, 0.2832], ["O", 0.1784, 0.0444, 0.6851], ["O", 0.8284, 0.2784, 0.5078], ["O", 0.2891, 0.9853, 0.4975], ["O", 0.0991, 0.5503, 0.3891], ["O", 0.8351, 0.8162, 0.3868], ["O", 0.5253, 0.2482, 0.6459], ["O", 0.4124, 0.3366, 0.731], ["O", 0.0284, 0.9942, 0.4436], ["O", 0.7147, 0.1055, 0.7216], ["O", 0.1882, 0.1175, 0.2514], ["Ca", 0.9531, 0.2668, 0.5692], ["Ti", 0.3628, 0.1714, 0.27], ["O", 0.0875, 0.0491, 0.5911], ["O", 0.6414, 0.845, 0.3189], ["Ti", 0.3748, 0.9063, 0.5249], ["O", 0.9623, 0.2009, 0.6464], ["O", 0.7186, 0.8525, 0.7674], ["O", 0.3713, 0.6948, 0.365], ["O", 0.0073, 0.6911, 0.5743], ["Ti", 0.1552, 0.6611, 0.4462], ["O", 0.5998, 0.3917, 0.3957], ["O", 0.263, 0.3104, 0.6373], ["Ti", 0.0988, 0.1276, 0.6504], ["Ca", 0.1103, 0.2128, 0.3194], ["O", 0.739, 0.5506, 0.5799], ["Ti", 0.8583, 0.6281, 0.5184], ["Ti", 0.8235, 0.2586, 0.2705], ["O", 0.7142, 0.1499, 0.6143], ["O", 0.5392, 0.2491, 0.5393], ["O", 0.3962, 0.2956, 0.3218], ["O", 0.5362, 0.5045, 0.6605], ["O", 0.1671, 0.3512, 0.7249], ["Ca", 0.5574, 0.9174, 0.7801], ["Ti", 0.8658, 0.563, 0.6251], ["O", 0.5955, 0.27, 0.7493], ["Ca", 0.525, 0.9592, 0.2861], ["O", 0.1001, 0.7894, 0.2374], ["Ti", 0.5011, 0.8282, 0.4051], ["Ca", 0.3665, 0.0153, 0.4119], ["Ca", 0.4849, 0.4099, 0.5817], ["O", 0.3852, 0.6199, 0.701], ["O", 0.3222, 0.6965, 0.79], ["Ti", 0.3059, 0.5073, 0.5213], ["Ti", 0.5515, 0.1519, 0.5961], ["O", 0.2123, 0.3084, 0.3958], ["Ti", 0.0378, 0.8796, 0.3897], ["O", 0.0002, 0.7675, 0.3271], ["O", 0.3577, 0.7302, 0.2574], ["O", 0.5724, 0.9872, 0.5285], ["Ti", 0.5742, 0.2998, 0.4691], ["O", 0.3382, 0.0052, 0.2855], ["Ti", 0.7742, 0.0613, 0.6625], ["Ca", 0.0753, 0.5459, 0.816], ["O", 0.1501, 0.0252, 0.3492], ["Ca", 0.1155, 0.6159, 0.2991], ["Ca", 0.6628, 0.6203, 0.4292], ["O", 0.1492, 0.8163, 0.4136], ["O", 0.6617, 0.214, 0.3021], ["O", 0.3803, 0.8919, 0.7212], ["O", 0.8009, 0.453, 0.6853], ["O", 0.9544, 0.4584, 0.6095], ["O", 0.4784, 0.6097, 0.5466], ["O", 0.5199, 0.3058, 0.2317], ["O", 0.9414, 0.3209, 0.7726], ["Ca", 0.3852, 0.1067, 0.7163], ["Ca", 0.6801, 0.4313, 0.301], ["O", 0.6759, 0.8871, 0.6371], ["Ti", 0.7781, 0.8057, 0.3173], ["O", 0.2481, 0.5461, 0.4588], ["O", 0.1631, 0.5751, 0.8987], ["Ti", 0.3447, 0.4234, 0.6912], ["Ca", 0.4538, 0.6155, 0.3], ["Ca", 0.994, 0.397, 0.6891], ["O", 0.0806, 0.6179, 0.734], ["O", 0.7396, 0.0896, 0.2281], ["O", 0.6349, 0.8122, 0.4463], ["Ca", 0.6364, 0.7206, 0.6939], ["O", 0.8952, 0.4464, 0.267], ["O", 0.9589, 0.7981, 0.767], ["Ti", 0.8415, 0.9429, 0.4536], ["O", 0.5346, 0.9845, 0.3717], ["O", 0.9271, 0.9314, 0.2764], ["O", 0.8437, 0.4817, 0.7949], ["O", 0.0091, 0.0896, 0.7977], ["O", 0.8278, 0.7639, 0.4966], ["Ca", 0.1874, 0.1151, 0.507], ["Ti", 0.604, 0.411, 0.7055], ["O", 0.6731, 0.6275, 0.2983], ["O", 0.1678, 0.401, 0.8336], ["Ti", 0.7285, 0.1103, 0.4879], ["Ti", 0.2432, 0.4921, 0.3851], ["O", 0.7027, 0.4862, 0.4846], ["Ca", 0.6528, 0.8278, 0.5541], ["Ti", 0.1319, 0.6092, 0.5855], ["O", 0.2489, 0.717, 0.5328], ["O", 0.2994, 0.3446, 0.5213], ["H", 0.3432, 0.7255, 0.2215], ["H", 0.7897, 0.038, 0.2276], ["H", 0.1712, 0.8354, 0.2119], ["H", 0.5568, 0.2944, 0.2004], ["H", 0.3358, 0.618, 0.7976], ["H", 0.7694, 0.4937, 0.8089], ["H", 0.1833, 0.5003, 0.8888], ["H", 0.157, 0.5762, 0.9348]]}, "definitions": "The barrier for holes is the channel's valence edge less the insulator's, and that for electrons is the insulator's conduction edge less the channel's. By our own rule, the glass's valence edge passes over one filled level for every 20 anions, which in oxides usually puts it 0.2 to 0.7 eV under the highest, and with nitrogen can put it further. Its conduction edge passes over up to as many empty levels that are spread over fewer than ten atoms.", "run_times": ["r²SCAN and HSE06 on the channel in our DFT code, 2 runs (3 to 12 atoms): 8 to 30 s each on 16 vCPUs (AMD EPYC, Intel Xeon).", "melt, quench and vibrations of the glass with PET-MAD, 6 runs (104 atoms): 1,650 to 1,858 s each on 4 vCPUs (AMD EPYC).", "r²SCAN relaxation of the glass in our DFT code, 6 runs (104 atoms): 216 to 1,390 s each on 16 vCPUs (AMD EPYC, Intel Xeon).", "levels of the glass in our DFT code, once with HSE06 and twice with dielectric-dependent PBE0, 6 runs (104 atoms): 281 to 527 s each on 16 vCPUs (AMD EPYC, Intel Xeon).", "melt and quench of the film with PET-MAD, 16 runs (129 atoms): 1,978 to 2,831 s each on 4 vCPUs (AMD EPYC).", "relaxation of the sheet on the film with PET-MAD and D3, 16 runs (165 atoms): 422 to 698 s each on 4 vCPUs (AMD EPYC).", "r²SCAN+rVV10 relaxation of the stack in our DFT code, 15 runs (165 atoms): 76 to 164 s each on 16 vCPUs (AMD EPYC, Intel Xeon).", "r²SCAN+rVV10 relaxation of the stack in our DFT code, with no result as it stopped with an error, 2 runs: 243 to 334 s each on 16 vCPUs (AMD EPYC)."]}